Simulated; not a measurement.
{"formula": "Tl4I3F", "space_group": "Immm", "property": "relaxed structure and formation energy", "method": {"name": "r²SCAN+rVV10", "program": "our DFT code"}, "notes": ["A learned potential took the relaxation's first steps, and DFT finished it. No distortion of lower symmetry was looked for, except any that an order of spins or orbitals brings, so the crystal may be unstable against one.", "The values with spin–orbit coupling rest on a further run, with no atom moved. All the others leave it out. In our tests on six compounds, our DFT code and VASP differed by 0.01 eV per atom on average in the coupling's effect on the formation energy.", "The hull is built from a list of measured and predicted phases of these elements, in the same method. Most of those were relaxed by a learned potential and then loosely by DFT, which in a few left the potential's cell as it was.", "Without spin–orbit coupling, which lowers free atoms of Tl, Pb, Bi and Po, the cohesive energy is too high.", "A label such as I1 counts that element's sites, in the structure's order.", "The formation energy is relative to hcp Tl, solid I₂ and F₂ molecules.", "Our list of phases has no other structure of this formula, so none was compared.", "Without spin–orbit coupling, the gap in r²SCAN+rVV10 of a halide of Tl or Pb is typically about 10% too narrow.", "With spin–orbit coupling a gap in r²SCAN+rVV10 is usually too narrow, so it needn't be nearer the real one than the gap without."], "structure": {"cell": {"a": 4.734, "b": 7.878, "c": 16.204}, "sites": [["Tl", "8l", 0, 0.2394, 0.3897], ["I", "2a", 0, 0, 0], ["I", "4j", 0.5, 0, 0.2911], ["F", "2c", 0.5, 0.5, 0]], "relaxed_in": "r²SCAN+rVV10", "before_relaxation": {"source": "a calculated one from the Alexandria database", "space_group": "Immm", "cell": {"a": 4.848, "b": 8.112, "c": 16.601}, "sites": [["Tl", "8l", 0, 0.236, 0.3886], ["I", "2a", 0, 0, 0], ["I", "4j", 0.5, 0, 0.2911], ["F", "2c", 0.5, 0.5, 0]]}}, "values": {"formation_energy_eV_per_atom": -0.954, "energy_above_hull_meV_per_atom": 61, "cohesive_energy_eV_per_atom": 2.79, "band_gap_eV": 1.9, "gap_is_direct": true, "least_direct_gap_eV": 1.9, "density_g_per_cm3": 6.69, "volume_Å3_per_atom": 37.77, "magnetic_order": "none", "formation_energy_with_spin_orbit_eV_per_atom": -0.869, "band_gap_with_spin_orbit_eV": 1.65, "least_direct_gap_with_spin_orbit_eV": 1.65, "dimensions_of_bonding": 3, "is_polar": false, "nearest_neighbours_Å": {"Tl–F": 2.6, "Tl–I": 3.42}, "neighbours": {"Tl": "1 F at 2.60 Å, 5 I (2 at 3.42, 1 at 3.58 and 2 at 3.61 Å) and 1 Tl at 3.58 Å [TlFI₅ octahedron, angles 82 to 95°]", "I1": "8 Tl at 3.61 Å", "I2": "6 Tl (4 at 3.42 and 2 at 3.58 Å)", "F": "4 Tl at 2.60 Å"}, "lowest_mixture_of_other_formulas": [{"formula": "TlI", "space_group": "Cmcm", "share_of_atoms": 0.75, "formation_energy_eV_per_atom": -0.724, "structure_is_from": "the Materials Project"}, {"formula": "TlF", "space_group": "Pbcm", "share_of_atoms": 0.25, "formation_energy_eV_per_atom": -1.889, "structure_is_from": "the Materials Project"}], "energy_above_that_mixture_meV_per_atom": 61}, "notes_on_the_results": {"notes": ["Through its 5 I and 1 F, Tl shares faces with 3 Tl, edges with 5 Tl, and corners with 13 Tl (Tl–F/I–Tl 111 to 180°).", "The relaxed crystal is itself among the listed phases, one from Alexandria.", "No moments survive from a start with parallel spins.", "The band gap is direct, at the zone-boundary point k = (0, 0, 1). Here k is in the reciprocal axes of the conventional cell."], "on_the_method": {"known_error": "On compounds with a large volume per atom in our tests, it missed measured formation enthalpies by 0.06 eV per atom and volumes by 1.7% on average. Its competing phases and elements may have used any of our builds. Put on one zero, their energies agreed within 0.13 meV per atom in nine of ten, but about one magnetic run in fifty ended in another state."}}, "run_times": {"relaxation_and_ground_state": ["The learned potential PET-MAD, first guess at the structure, which DFT may not use (8 atoms): 13 s on 4 vCPUs (Intel Xeon).", "Our DFT code, r²SCAN+rVV10 single point, 2 runs (8 atoms): 5 s (24 k-points) and 10 s (45 k-points, spin-polarised) on 4 vCPUs (AMD EPYC).", "Our DFT code, r²SCAN+rVV10 relaxation (8 atoms, 45 k-points, 8 steps): 27 s on 4 vCPUs (Intel Xeon).", "Our DFT code, r²SCAN+rVV10 relaxation (8 atoms, 135 k-points, 2 steps): 5 s on 16 vCPUs (Intel Xeon).", "Our DFT code, r²SCAN+rVV10 single point with band energies (8 atoms, 45 k-points, bands at 59 k-points): 4 s on 16 vCPUs (AMD EPYC).", "Our DFT code, r²SCAN+rVV10 single point with band energies (8 atoms, 45 k-points, bands at 4 k-points): 7 s on 4 vCPUs (AMD EPYC).", "Our DFT code, r²SCAN+rVV10+SOC single point with band energies, 2 runs (8 atoms, 24 k-points): 6 s (with a search for the band edges over many further k-points) and 14 s (bands at 8 k-points) on 16 vCPUs.", "Together these used 12 vCPU-minutes."]}}